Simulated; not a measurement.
{"formula": "NiRuAl2", "space_group": "Fm-3m", "property": "plasma frequency and Fermi velocity", "method": {"name": "r²SCAN", "program": "The DFT code and BoltzTraP2 26.3.1", "known_error": "In our tests on 28 metals, its plasma frequencies missed the measured ones by 13% in the median and were mostly too high, most of all in the magnets Fe and FeSn, at 1.7 and 2.6 times the measured."}, "notes": ["BoltzTraP2 interpolated the bands from 328 irreducible k-points. The sums over the Fermi surface are at 300 K, without spin–orbit coupling. The plasma frequency is Drude's, unscreened. All electrons are taken to have one mean free path λ, which isn't calculated. Correlations that make electrons heavier are left out."], "values": {"plasma_frequency_eV": 4.88, "rms_fermi_velocity_1e5_m_per_s": 5.28, "resistivity_times_mean_free_path_1e-16_ohm_m2": 13.5}, "structure": {"cell": {"a": 5.846}, "sites": [["Ni", "4a", 0, 0, 0], ["Ru", "4b", 0.5, 0.5, 0.5], ["Al", "8c", 0.25, 0.25, 0.25]], "relaxed_in": "r²SCAN", "starting_structure": "a calculated one from the Open Quantum Materials Database"}, "ground_state": {"method": "r²SCAN", "program": "dft", "energy_above_hull_meV_per_atom": 45, "magnetic_order": "none"}, "notes_on_the_results": {"notes": ["On their own k-mesh, these sums have 0.41 states per eV and atom at the Fermi level.", "The remaining notes are on the crystal's structure and ground state.", "The crystal lies 45 meV per atom above another structure of this formula, one from OQMD in space group P4/mmm."]}, "run_times": {"this_property": ["r²SCAN single point with band energies, 5 runs (4 atoms, 1,024 k-points): from 7 s (bands at 56 k-points) to 18 s (bands at 320 k-points) on 4 vCPUs (Intel Xeon), summing to 55 s.", "BoltzTraP2, band interpolation and Boltzmann transport, 3 runs (4 atoms, 5 bands): from 8 s (56 irreducible k-points) to 10 s (328 irreducible k-points) on 4 vCPUs (AMD EPYC), summing to 28 s.", "Together these used 5.5 vCPU-minutes."]}}